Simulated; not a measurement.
{"film": "amorphous InGaZnO₄", "defect": "a doubly ionised oxygen vacancy", "series": "Oxygen vacancies in whole cells of amorphous In–Ga–Zn oxides, from film to film", "method": "Plane-wave PAW DFT in our DFT code, at the one k-point (¼, ¼, ¼) and at the film's own fixed lattice. r²SCAN found the structures, with the middle of a smooth cutoff at 330 eV in the searches and then at 540 eV. HSE06, DD-PBE0 and HISS are single points at those structures, at 510 eV. DD-PBE0 has 1/ε∞ = 0.276 of exact exchange, by the film's calculated ε∞, and HISS is a double range-separated hybrid. An even number of electrons was relaxed without spin, and then tested for a lower magnetic state in r²SCAN, but not in the hybrids. \"HSE06, relaxed\" has each structure converged again in HSE06. The search alone was at the k-point (½, ½, ½). A site is named by the metals about its O in the perfect film. A vacancy's site is the O's place that is left over when all O are matched to those by the least movement. The vacancy was relaxed at every O, and again with each near O halfway into it. Further starts came from a learned potential, which relaxed nine hard shakes at every O, and annealed the 16 lowest sites for 16 ps at up to 900 K. The neutral vacancy was relaxed at every O and about the lowest ionised forms, with metals drawn together, but had no anneal of its own, which may raise the level. A neutral form counts only if it keeps its electrons, though one that gives them to the conduction band may lie lower. A minimum or a hop wasn't kept if its atoms that move over 0.5 Å (16 or more, for a neutral form) form a chain across the cell, and so join their own images. A glass can relax for good when it's disturbed. So at low or limiting minima the defect was undone and the film relaxed, and any gain of over 0.05 eV was added back there, and at each minimum that is nearer to that film than to the first. That test can miss a gain, so a low site may still owe some of its depth to one. It can also find a gain that a form hadn't taken, which puts that form too high. A vacancy's O was put back in its own place and in other holes, 24 of them for the lowest sites. A minimum's chain across the cell was counted from the first film. But once the search had ended, up to two refused minima of charge +2 were tested further, if they lay over 0.05 eV under the lowest and had no chain as counted from a film that had relaxed for good. Each was kept if it stayed that low after more tests for a gain, and also after allowing for its change against plain vacancies in a cell four times as large. A gain that those tests found was also added back at any kept minimum that is nearer to its film than to every earlier one. The table's energies are r²SCAN single points at 540 eV on the search's structures. An O's lowest minimum may also be one that the search for hops came upon, and the low sites were searched hardest. The cell's lowest were relaxed again at 540 eV. A linear fit of ours, of the hybrids' energies to interatomic distances, then picked any further minima of charge +2 that a hybrid might put under the lowest, and up to three of those were converged too. One was passed over if it lay in another relaxed film, or if its own or a neighbour's undoing showed a gain in r²SCAN, or by that fit one of over half its depth in a hybrid. No value is the fit's. A formation energy has the Fermi level at the same method's conduction edge, with the atoms at rest, counts O from ½O₂ and H from ½H₂, and has Kumagai and Oba's correction for a charge's images, as the mean over the cell's converged structures at that charge. The level is the Fermi level at which the lowest forms that were found at the two charges tie, wherever they lie in the cell. It's counted from that edge, so one in the gap is negative. Lengths, charges and harmonic wavenumbers are r²SCAN's. In, Ga and Zn count as bonded to O within 2.65, 2.35 and 2.5 Å, and to H within 2.45, 2.2 and 2.25. A bond to O is broken or made if it passes that by 0.15 Å on both sides.", "film's_making": "The film is modelled by 8 cubic, periodic and stoichiometric cells of 168 atoms, with no surface and no hydrogen of their own. A learned potential cooled each from a melt, at 10 K/ps from 1,900 to 700 K, at no pressure. r²SCAN relaxed the cells to zero pressure, though a cube keeps a shear stress of about 1 GPa, and aged them: it put a vacancy (neutral, and +2) or a proton at each O, or a hydride beside each metal atom, relaxed, undid that and relaxed again, and kept any form that was over 0.04 eV lower with no O–O or metal–metal bond. A wider search can still find lower ones. A sputtered or ALD film isn't made so, and its structure may differ.", "known_errors": "In six cells of different compositions, r²SCAN's search for the ionised vacancy went on with more starts at every O, about 65% more hops and a longer anneal at 1,000 K, which lowered the lowest site in two, by 0.05 and 0.15 eV (2 and 10% of the long-range barrier). None of those cells was of lowered density. A minimum that is nearer to several relaxed films than to the first takes the greatest of their gains, which may be too much. At the search's own sites every method takes r²SCAN's gain, which the lowest has in about a third of the cells. Some of a site's depth in a hybrid may be a gain of the film's that r²SCAN lacks. The remaining tests were of defects at single sites in such films. Forms in five compositions were relaxed again in cells eight times as large, in r²SCAN at the lower cutoff and with no new search. Some bare vacancies then gave their electrons to the band, and fell by 0.4 to 1.5 eV (30% of r²SCAN's gap or more), so the small cell can hold forms that a film wouldn't. They were all three neutral ones whose filled level lay within 0.3 eV of the conduction edge, three of 13 from there to 0.7, and seven of nine at +1 within 0.6, but none of 13 deeper forms. With electrons kept at the defect, 39 levels moved by 0.05 eV (root mean square; 4% of that gap), and 81 formation energies by 0.06, but 20 others, in which more than five atoms move over 0.5 Å, by 0.18 (15%). At the same structures, 16 r²SCAN levels differed in VASP by 0.04 eV, and 40 formation energies by 0.07 (root mean squares; 3 and 5% of the gap). From each method's conduction edge, 29 levels lay on average 0.57 eV higher in r²SCAN than in the RPA with G₀W₀'s edge, and 0.40 higher in HSE06 (19 and 14% of G₀W₀'s gap). DD-PBE0's and HISS's differed from the RPA's by 2 and 5% of it (root mean squares), though their gaps are 17% wider.", "lab_check": "We found no measured thermodynamic level or formation energy of this defect in an amorphous film, so those and their trends with composition are unchecked. In crystalline ZnO, each method makes the vacancy deep, with no stable +1 charge, as is observed. Its filled level's depth there was 32% (1.0 eV) less than its absorption peak's energy in HSE06, which misses our bar of 0.8 eV, and 9 to 11% less in DD-PBE0 and HISS. With no bar set, 53 neutral vacancies' filled levels in amorphous InGaZnO₄ were compared with the mean optical depths of states in two sorts of transistor, which were put down to vacancies only by comparison with DFT. On average HSE06's were 17 and 31% too shallow, DD-PBE0's 36 and 13% too deep, and HISS's within 15%. HSE06's gap of amorphous InGaZnO₄ is 21% under measured ones, and DD-PBE0's and HISS's are 8 to 9% over.", "cell": {"name": "cell 8", "atoms": "In24 Ga24 Zn24 O96", "side_Å": 12.92, "film's_density_g/cm³": 5.84, "defects_per_cm³": "5e+20"}, "cell's_gap_eV": {"r²SCAN": 1.45, "HSE06": 2.57, "DD-PBE0": 3.51, "HISS": 3.45, "HSE06, relaxed": 2.63}, "lowest_at_charge_0,_from_216_starts": [{"site": "O 83 (InGaZn)", "trapped_electrons": {"of_the_highest_filled_level": "In with 4 O has 21% (and gains 0.68 e), Ga with 3 O has 16% (and gains 0.48 e)", "closest_of_those_metals": "In–Ga at 2.62 Å, against 2.95 in the perfect film"}, "film's_change": {"furthest_move": "O by 1.27 Å", "move_over_0.5_Å": "9 O, 4 Ga and 1 In", "bonds_broken": "7 In–O and 5 Ga–O", "bonds_made": "3 In–O, 5 Ga–O and 2 Zn–O"}, "formation_energy_eV": {"r²SCAN": 2.73, "HSE06": 2.33, "DD-PBE0": 2.33, "HISS": 2.35, "HSE06, relaxed": 2.31}}, {"site": "O 83 (InGaZn)", "trapped_electrons": {"of_the_highest_filled_level": "In with 3 O has 31% (and gains 0.90 e), Ga with 4 O has 8% (and gains 0.19 e)"}, "film's_change": {"furthest_move": "O by 1.36 Å", "move_over_0.5_Å": "7 O, 3 Ga and 1 In", "bonds_broken": "8 In–O, 4 Ga–O and 1 Zn–O", "bonds_made": "4 In–O, 5 Ga–O and 3 Zn–O"}, "atoms_within_3.5_Å_xyz": "O 1.59 0.43 0.03; In 0.56 -0.59 -1.61; Zn 1.03 -0.19 1.75; O -0.43 -1.39 2.03; O -2.41 0.69 0.31; Ga -2.28 -0.72 -0.86; Zn -0.37 -2.91 0.87; Ga -1.89 2.45 0.32; O -1.99 -2.49 -0.24; O 1.19 -3.05 -0.27; O 0.34 1.21 -3.04; Zn 2.62 2.11 0.17; O -1.05 3.04 -1.23", "formation_energy_eV": {"r²SCAN": 2.78, "HSE06": 2.43, "DD-PBE0": 2.46, "HISS": 2.61, "HSE06, relaxed": 2.41}}], "level_(+2/0)_from_the_conduction_edge_eV": {"r²SCAN": 0.34, "HSE06": 0.1, "DD-PBE0": -0.3, "HISS": -0.24, "HSE06, relaxed": 0.07}, "methods_agree_on_its_sign": false, "notes": ["The defect was undone at 62 minima of charge +2, and gains of up to 1.05 eV were added back at 132 of all 560."], "run_times": ["rough r²SCAN relaxations of a search, in our DFT code, 91 runs (167 atoms): 103 to 1,311 s each on 4 vCPUs (AMD EPYC, Intel Xeon).", "relaxations with a learned potential, and not DFT, 2 runs (167 atoms): 77 to 120 s each on one shared H100.", "anneals by molecular dynamics, and relaxations with a learned potential, and not DFT, 2 runs (167 atoms): 362 to 366 s each on one shared H100.", "r²SCAN single points at the search's sites, with the search for lower states, in our DFT code, 7 runs (167 atoms): 58 to 107 s each on one H200.", "rough r²SCAN relaxations of a search, in our DFT code, 27 runs (167 atoms): 26 to 66 s each on one H200.", "r²SCAN relaxation and single point, in our DFT code, 8 runs (167 atoms): 12 to 21 s each on one H200.", "single points in HSE06, DD-PBE0, HISS, with the search for lower states, in our DFT code, 22 runs (167 to 168 atoms): 37 to 83 s each on one H200.", "HSE06 relaxation and single point, in our DFT code, 10 runs (167 to 168 atoms): 20 to 30 s each on one H200.", "r²SCAN relaxation and single point, in our DFT code, 2 runs (167 to 168 atoms): 15 to 18 s each on one H100.", "rough r²SCAN relaxations of a search, in our DFT code (168 atoms): 45 s on 8 vCPUs (AMD EPYC).", "single points in r²SCAN, HSE06, DD-PBE0, HISS, with the search for lower states, in our DFT code (168 atoms): 133 s on one H100.", "single points in HSE06, with the search for lower states, in our DFT code (168 atoms): 36 s on one H200.", "the whole cell's rough r²SCAN force constants, by finite differences, in our DFT code, 19 runs (167 atoms): 116 to 201 s each on one H200.", "r²SCAN saddle search and single point, in our DFT code, 12 runs (167 atoms): 13 to 19 s each on one H200.", "HSE06 saddle search and single point, in our DFT code, 12 runs (167 atoms): 27 to 45 s each on one H200.", "the molecule O₂ in each method, in our DFT code (2 atoms): 231 s on 8 vCPUs (AMD EPYC).", "r²SCAN saddle search and single point, in our DFT code (167 atoms): 211 s on 8 vCPUs (AMD EPYC).", "single points in HSE06, DD-PBE0, HISS, with the search for lower states, in our DFT code (167 atoms): 42 s on one H100.", "HSE06 saddle search and single point, in our DFT code (167 atoms): 39 s on one H100.", "the whole cell's rough r²SCAN force constants, by finite differences, in our DFT code (167 atoms): 130 s on one H100."]}